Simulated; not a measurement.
{"formula": "La3Au9Sn2", "space_group": "Immm", "property": "electric field gradients and quadrupole couplings", "method": {"name": "r²SCAN", "program": "dft", "known_error": "These runs use's own PAW data, which differ from the ground state's."}, "notes": ["The gradients are for atoms at rest. Vzz is the tensor's principal value of largest size. A coupling is the size of eQVzz/h, for the isotope's tabulated quadrupole moment Q (Stone, IAEA, INDC(NDS)-0833, 2021). A site's number counts its element's sites in the structure's order.", "Spin–orbit coupling is left out, which can move the gradients at and beside Au and Sn. In our tests it moved some heavy elements' by next to nothing, and Bi's in Bi₂Se₃ by over half."], "caution": "Some of these results are doubtful; see the notes after them.", "values": {"sites": {"La1": {"Vzz_1e21_V_per_m2": null}, "La2": {"Vzz_1e21_V_per_m2": -8.49, "asymmetry": 0.49, "isotope": "139La", "quadrupole_coupling_size_MHz": 42.3, "highest_NQR_line_MHz": 8.83}, "Au1": {"Vzz_1e21_V_per_m2": 5.58, "asymmetry": 0.48, "Vzz_axis": "along a", "isotope": "197Au", "quadrupole_coupling_size_MHz": 73.9, "highest_NQR_line_MHz": 38.3}, "Au2": {"Vzz_1e21_V_per_m2": 11.5, "asymmetry": 0.27, "Vzz_axis": "at 75° to its shortest bond (to Au)", "isotope": "197Au", "quadrupole_coupling_size_MHz": 151, "highest_NQR_line_MHz": 76.6}, "Au3": {"Vzz_1e21_V_per_m2": -19.0, "asymmetry": 0.33, "Vzz_axis": "at 12° to its shortest bond (to Au)", "isotope": "197Au", "quadrupole_coupling_size_MHz": 251, "highest_NQR_line_MHz": 128}, "Sn": {"Vzz_1e21_V_per_m2": 11.0, "asymmetry": 0.33}}}, "structure": {"cell": {"a": 4.563, "b": 10.177, "c": 13.619}, "sites": [["La", "2a", 0, 0, 0], ["La", "4i", 0, 0, 0.2945], ["Au", "2d", 0.5, 0, 0.5], ["Au", "8l", 0, 0.2878, 0.1389], ["Au", "8l", 0, 0.3672, 0.3415], ["Sn", "4h", 0, 0.1955, 0.5]], "relaxed_in": "r²SCAN", "starting_structure": "a calculated one from the Alexandria database"}, "ground_state": {"method": "r²SCAN", "program": "dft", "energy_above_hull_meV_per_atom": 60, "magnetic_order": "none"}, "notes_on_the_results": {"notes": ["In 10²¹ V/m², Vzz comes out as −0.18 (asymmetry 0.32) at La1. That isn't given as a value, since it changes much with the k-points.", "By Löwdin's projections in the DFT code, Au1's d orbitals hold 9.68 electrons, and dxy + dx²−y² − (dxz + dyz)/2 − dz² is +0.01, with z along the axis of Vzz; Au2's d orbitals hold 9.69 electrons, and dxy + dx²−y² − (dxz + dyz)/2 − dz² is 0.00, with z along the axis of Vzz; Au3's d orbitals hold 9.64 electrons, and dxy + dx²−y² − (dxz + dyz)/2 − dz² is 0.00, with z along the axis of Vzz. These counts move charge from anions to cations, so they compare only between sites with like neighbours, and to about 0.03 electron. A positive imbalance makes Vzz more positive, but uneven p orbitals, which aren't counted, often outweigh it.", "The gradient at Au1, Au2 and Au3 is less sure than the known error says. Those of linear gold(I) were 11 to 38% too small, and those of square-planar gold(III) up to 1.9 mm/s off, most of all where the measured one is near zero.", "At La2 and Sn, a coarser mesh of k-points may change the gradient by up to a quarter, or by 0.04 × 10²¹ V/m² where it is small."]}, "run_times": {"this_property": ["r²SCAN single point with electric field gradients (14 atoms, 675 k-points): 2.8 min on 4 vCPUs (Intel Xeon).", "r²SCAN single point with electric field gradients on a coarser k-mesh as a check (14 atoms, 288 k-points): 1.9 min on 4 vCPUs (Intel Xeon).", "r²SCAN single point (14 atoms, 288 k-points): 16 s on 16 vCPUs (Intel Xeon).", "Together these used 23 vCPU-minutes."]}}